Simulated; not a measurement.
{"series": "Core levels after adsorption of the compounds M(NMe2)4 on bare MgO(100)", "what_changes": "the central atom M", "about": "These values are gathered from the members' own records, and the series may have further members that aren't given here. A pair of members is compared in the methods that have both. The methods disagree on it if two put it in opposite orders, each by more than any stated margin, and it's otherwise too close to tell if one is within that margin. Signs are counted likewise. A percentage is null where the mean size is within the margin. Agreement between methods doesn't show that they're right.", "quantities": [{"quantity": "shift of the named atom's line from the free molecule's, in eV", "methods_and_checks": ["Plane-wave PAW DFT in VASP 6.6.1, as the difference of total energies with and without a core hole, corrected on a surface for the hole's periodic images. Each functional takes the same structure, which r²SCAN+rVV10 in our DFT code relaxed, mostly from a learned potential's proposal. Each element's binding energies are tied to one measured line, so the functionals' agreement on their size shows little, and it's their changes between members that test them. The runs have a frozen core, and on our test molecules r²SCAN's 2p shifts of Al, Si, P and S were on average 6 to 7% larger than all-electron PySCF's, by up to 0.6 eV, and some metals' were off by as large a share or more. A small shift whose initial- and final-state parts nearly cancel can be off by a larger one. A member with unlike atoms of an element gives the sort that its note names. Unless the quantity names an element, that atom can be of another element from one member to the next, as the one that binds comes first. Outside metals each face has its own zero, its vacuum level, so a change of binding energy between faces includes that of their potentials, and spectra wouldn't show it as it stands. Members can differ in their site and coverage, and their own records have the known errors."], "members": [{"member": "Ti(NMe2)4", "note": "2p3/2 of Ti in Ti(NMe2)4, bonded to 4 N, and to O of the surface; counted from free Ti(NMe2)4's Ti bonded to 4 N; its sort is unchecked against measurements", "r²SCAN": 0.12, "HSE06": 0.16, "PBEsol": 0.08}, {"member": "Zr(NMe2)4", "note": "3d5/2 of Zr in Zr(NMe2)4, bonded to 4 N, and to O of the surface; counted from free Zr(NMe2)4's Zr bonded to 4 N; its sort is unchecked against measurements", "r²SCAN": -0.12, "HSE06": -0.13, "PBEsol": -0.15}, {"member": "Sn(NMe2)4", "note": "3d5/2 of Sn in Sn(NMe2)4, bonded to 4 N, and to O of the surface; counted from free Sn(NMe2)4's Sn bonded to 4 N; its sort is unchecked against measurements", "r²SCAN": -0.5, "HSE06": -0.51, "PBEsol": -0.57}, {"member": "Hf(NMe2)4", "note": "4f7/2 of Hf in Hf(NMe2)4, bonded to 4 N, and to O of the surface; counted from free Hf(NMe2)4's Hf bonded to 4 N; its sort is unchecked against measurements", "r²SCAN": -0.13, "HSE06": -0.14, "PBEsol": -0.17}], "agreement": {"margin": 0.1, "all methods": {"on_each_member's_sign": {"agree": 3, "disagree": 0, "too_close_to_tell": 1}, "on_each_pair's_order": {"agree": 5, "disagree": 0, "too_close_to_tell": 1}}, "HSE06 against r²SCAN": {"on_each_member's_sign": {"agree": 4, "disagree": 0}, "on_each_pair's_order": {"agree": 5, "disagree": 0, "too_close_to_tell": 1}, "mean_difference": 0.0025, "mean_absolute_difference_as_percent_of_the_mean_size": 8.0, "mean_absolute_difference_in_changes_between_members_as_percent_of_their_mean_size": 8.0}, "PBEsol against r²SCAN": {"on_each_member's_sign": {"agree": 3, "disagree": 0, "too_close_to_tell": 1}, "on_each_pair's_order": {"agree": 5, "disagree": 0, "too_close_to_tell": 1}, "mean_difference": -0.045, "mean_absolute_difference_as_percent_of_the_mean_size": 20.7, "mean_absolute_difference_in_changes_between_members_as_percent_of_their_mean_size": 6.4}}}, {"quantity": "N 1s binding energy from the clean face's vacuum level, in eV", "methods_and_checks": ["Plane-wave PAW DFT in VASP 6.6.1, as the difference of total energies with and without a core hole, corrected on a surface for the hole's periodic images. Each functional takes the same structure, which r²SCAN+rVV10 in our DFT code relaxed, mostly from a learned potential's proposal. Each element's binding energies are tied to one measured line, so the functionals' agreement on their size shows little, and it's their changes between members that test them. The runs have a frozen core, and on our test molecules r²SCAN's 2p shifts of Al, Si, P and S were on average 6 to 7% larger than all-electron PySCF's, by up to 0.6 eV, and some metals' were off by as large a share or more. A small shift whose initial- and final-state parts nearly cancel can be off by a larger one. A member with unlike atoms of an element gives the sort that its note names. Unless the quantity names an element, that atom can be of another element from one member to the next, as the one that binds comes first. Outside metals each face has its own zero, its vacuum level, so a change of binding energy between faces includes that of their potentials, and spectra wouldn't show it as it stands. Members can differ in their site and coverage, and their own records have the known errors."], "members": [{"member": "Ti(NMe2)4", "note": "1s of N in Ti(NMe2)4, bonded to 2 C and Ti, and to Mg of the surface; the mean of 2 at 402.37 and 1 at 402.80 in r²SCAN; its sort is unchecked against measurements", "r²SCAN": 402.51, "HSE06": 402.54, "PBEsol": 402.66}, {"member": "Zr(NMe2)4", "note": "1s of N in Zr(NMe2)4, bonded to 2 C and Zr, and to Mg of the surface; the mean of 2 at 402.33 and 1 at 402.70 in r²SCAN; its sort is unchecked against measurements", "r²SCAN": 402.46, "HSE06": 402.48, "PBEsol": 402.61}, {"member": "Sn(NMe2)4", "note": "1s of N in Sn(NMe2)4, bonded to 2 C and Sn, and to Mg of the surface; its sort is unchecked against measurements", "r²SCAN": 402.77, "HSE06": 402.82, "PBEsol": 402.9}, {"member": "Hf(NMe2)4", "note": "1s of N in Hf(NMe2)4, bonded to 2 C and Hf, and to Mg of the surface; the mean of 2 at 402.37 and 1 at 402.79 in r²SCAN; its sort is unchecked against measurements", "r²SCAN": 402.51, "HSE06": 402.54, "PBEsol": 402.66}], "agreement": {"margin": 0.1, "all methods": {"on_each_member's_sign": {"agree": 4, "disagree": 0}, "on_each_pair's_order": {"agree": 3, "disagree": 0, "too_close_to_tell": 3}}, "HSE06 against r²SCAN": {"on_each_member's_sign": {"agree": 4, "disagree": 0}, "on_each_pair's_order": {"agree": 3, "disagree": 0, "too_close_to_tell": 3}, "mean_difference": 0.0325, "mean_absolute_difference_as_percent_of_the_mean_size": 0.0, "mean_absolute_difference_in_changes_between_members_as_percent_of_their_mean_size": 9.7}, "PBEsol against r²SCAN": {"on_each_member's_sign": {"agree": 4, "disagree": 0}, "on_each_pair's_order": {"agree": 3, "disagree": 0, "too_close_to_tell": 3}, "mean_difference": 0.145, "mean_absolute_difference_as_percent_of_the_mean_size": 0.0, "mean_absolute_difference_in_changes_between_members_as_percent_of_their_mean_size": 6.5}}}, {"quantity": "C 1s binding energy from the clean face's vacuum level, in eV", "methods_and_checks": ["Plane-wave PAW DFT in VASP 6.6.1, as the difference of total energies with and without a core hole, corrected on a surface for the hole's periodic images. Each functional takes the same structure, which r²SCAN+rVV10 in our DFT code relaxed, mostly from a learned potential's proposal. Each element's binding energies are tied to one measured line, so the functionals' agreement on their size shows little, and it's their changes between members that test them. The runs have a frozen core, and on our test molecules r²SCAN's 2p shifts of Al, Si, P and S were on average 6 to 7% larger than all-electron PySCF's, by up to 0.6 eV, and some metals' were off by as large a share or more. A small shift whose initial- and final-state parts nearly cancel can be off by a larger one. A member with unlike atoms of an element gives the sort that its note names. Unless the quantity names an element, that atom can be of another element from one member to the next, as the one that binds comes first. Outside metals each face has its own zero, its vacuum level, so a change of binding energy between faces includes that of their potentials, and spectra wouldn't show it as it stands. Members can differ in their site and coverage, and their own records have the known errors."], "members": [{"member": "Ti(NMe2)4", "note": "1s of C in Ti(NMe2)4, bonded to 3 H and N; its sort is unchecked against measurements", "r²SCAN": 290.12, "HSE06": 290.13, "PBEsol": 290.1}, {"member": "Zr(NMe2)4", "note": "1s of C in Zr(NMe2)4, bonded to 3 H and N; its sort is unchecked against measurements", "r²SCAN": 290.06, "HSE06": 290.07, "PBEsol": 290.01}, {"member": "Sn(NMe2)4", "note": "1s of C in Sn(NMe2)4, bonded to 3 H and N; its sort is unchecked against measurements", "r²SCAN": 290.18, "HSE06": 290.2, "PBEsol": 290.14}, {"member": "Hf(NMe2)4", "note": "1s of C in Hf(NMe2)4, bonded to 3 H and N; its sort is unchecked against measurements", "r²SCAN": 290.02, "HSE06": 290.03, "PBEsol": 289.97}], "agreement": {"margin": 0.1, "all methods": {"on_each_member's_sign": {"agree": 4, "disagree": 0}, "on_each_pair's_order": {"agree": 2, "disagree": 0, "too_close_to_tell": 4}}, "HSE06 against r²SCAN": {"on_each_member's_sign": {"agree": 4, "disagree": 0}, "on_each_pair's_order": {"agree": 2, "disagree": 0, "too_close_to_tell": 4}, "mean_difference": 0.0125, "mean_absolute_difference_as_percent_of_the_mean_size": 0.0, "mean_absolute_difference_in_changes_between_members_as_percent_of_their_mean_size": null}, "PBEsol against r²SCAN": {"on_each_member's_sign": {"agree": 4, "disagree": 0}, "on_each_pair's_order": {"agree": 2, "disagree": 0, "too_close_to_tell": 4}, "mean_difference": -0.04, "mean_absolute_difference_as_percent_of_the_mean_size": 0.0, "mean_absolute_difference_in_changes_between_members_as_percent_of_their_mean_size": null}}}, {"quantity": "shift from the substrate's own line, of a surface atom that the species has changed, in eV", "methods_and_checks": ["Plane-wave PAW DFT in VASP 6.6.1, as the difference of total energies with and without a core hole, corrected on a surface for the hole's periodic images. Each functional takes the same structure, which r²SCAN+rVV10 in our DFT code relaxed, mostly from a learned potential's proposal. Each element's binding energies are tied to one measured line, so the functionals' agreement on their size shows little, and it's their changes between members that test them. The runs have a frozen core, and on our test molecules r²SCAN's 2p shifts of Al, Si, P and S were on average 6 to 7% larger than all-electron PySCF's, by up to 0.6 eV, and some metals' were off by as large a share or more. A small shift whose initial- and final-state parts nearly cancel can be off by a larger one. A member with unlike atoms of an element gives the sort that its note names. Unless the quantity names an element, that atom can be of another element from one member to the next, as the one that binds comes first. Outside metals each face has its own zero, its vacuum level, so a change of binding energy between faces includes that of their potentials, and spectra wouldn't show it as it stands. Members can differ in their site and coverage, and their own records have the known errors."], "members": [{"member": "Ti(NMe2)4", "note": "2p3/2 of surface Mg bonded to 5 O, and to N of the species; its sort is unchecked against measurements", "r²SCAN": 0.37, "HSE06": 0.43, "PBEsol": 0.34}, {"member": "Zr(NMe2)4", "note": "2p3/2 of surface Mg bonded to 5 O, and to N of the species; its sort is unchecked against measurements", "r²SCAN": 0.36, "HSE06": 0.41, "PBEsol": 0.33}, {"member": "Sn(NMe2)4", "note": "2p3/2 of surface Mg bonded to 5 O, and to N of the species; its sort is unchecked against measurements", "r²SCAN": 0.36, "HSE06": 0.42, "PBEsol": 0.33}, {"member": "Hf(NMe2)4", "note": "2p3/2 of surface Mg bonded to 5 O, and to N of the species; its sort is unchecked against measurements", "r²SCAN": 0.37, "HSE06": 0.42, "PBEsol": 0.34}], "agreement": {"margin": 0.1, "all methods": {"on_each_member's_sign": {"agree": 4, "disagree": 0}, "on_each_pair's_order": {"agree": 0, "disagree": 0, "too_close_to_tell": 6}}, "HSE06 against r²SCAN": {"on_each_member's_sign": {"agree": 4, "disagree": 0}, "on_each_pair's_order": {"agree": 0, "disagree": 0, "too_close_to_tell": 6}, "mean_difference": 0.055, "mean_absolute_difference_as_percent_of_the_mean_size": 15.1, "mean_absolute_difference_in_changes_between_members_as_percent_of_their_mean_size": null}, "PBEsol against r²SCAN": {"on_each_member's_sign": {"agree": 4, "disagree": 0}, "on_each_pair's_order": {"agree": 0, "disagree": 0, "too_close_to_tell": 6}, "mean_difference": -0.03, "mean_absolute_difference_as_percent_of_the_mean_size": 8.2, "mean_absolute_difference_in_changes_between_members_as_percent_of_their_mean_size": null}}}]}